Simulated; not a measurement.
{"material": "amorphous SiO₂/largely crystalline HfO₂ with an oxide layer of 75% Zr and 25% Nd", "family": "dipole layers between amorphous silica and largely crystalline hafnia", "design": {"dopant": "Zr", "codopant": "Nd", "share": 25}, "added_cations_1e14_per_cm2": {"Nd": 1.81, "Zr": 5.44}, "method": "Learned potentials made this structure. NEP89 quenched the two films, and PET-MAD relaxed them, and then, with every mass set to 25 u, melted the middle of the stack at 5000 K, held it at 3200 K for 4.5 ps, cooled it to 1400 K in 9 ps and then to 100 K, and relaxed it. r²SCAN in our DFT code at 500 eV (PAW, Γ point, dipole correction) then relaxed it for up to 12 steps, towards 0.12 eV/Å. Atoms tagged 0 stayed where the potentials put them, and those tagged 2 moved as one body. The undoped stacks' and crystalline oxides' values were calculated beforehand in our DFT code, with the same PAW files. A threshold shift is the vacuum step of a blank, which is the same stack with a layer of HfO₂, less this stack's. The learned potential is poor for open 4f shells, so it melted La in place of Nd, and only the DFT relaxation tells the two apart. There Nd is trivalent, with its 4f electrons held in the core, so their levels are left out of the gap.", "check_against_measurements": "This method missed its check: for six elements, differences between mean shifts were 0.32 V off, where 0.25 was allowed and predicting no change gives 0.44. That supports a large change's direction, and not its size. The other quantities are unchecked. No measured shift was compared for Nd. No measured shift was compared for Zr.", "limits": "There is no silicon channel, gate metal or fixed charge, and the layer was put at the interface by hand. The potentials have no explicit long-range electrostatics. PET-MAD's energies favour large dipoles more than r²SCAN's do, so it probably exaggerates differences between layers. The slab's free faces can set its gap. The melt's height is fixed by an assumed volume for each oxide, which the added thickness mostly repeats.", "note": "This is one small glass. Its step scatters from glass to glass by 0.6 to 1.2 V, depending on the layer, so only the mean of many is a prediction. A state's shares are as our DFT code divides it among the atoms, and another division would give other shares.", "caution": "Some of these results are doubtful; see the notes after them.", "zero_of_the_shifts": "The blank only adds HfO₂ to HfO₂, which should shift nothing, yet its vacuum step lies 0.26 ± 0.05 V from that of the stack with no layer, for an unknown cause. So the zero of these shifts is unsure by about that much, and those from the blank were mostly more negative than the measured ones. This layer's mean shift is negative from the blank and positive from the stack with no layer, so the calculation doesn't show which way it moves a threshold.", "threshold_shift_of_all_cells_V": {"mean": -0.208, "standard_error": 0.073, "cells": 128, "mean_from_the_stack_with_no_layer": 0.056}, "r2SCAN": {"vacuum_step_hafnia_less_silica_eV": 0.034, "slab_gap_eV": 3.92, "highest_filled_state_shares": {"O": 0.95, "Si": 0.0, "Hf": 0.05, "Nd": 0.0, "Zr": 0.0}, "lowest_empty_state_shares": {"O": 0.42, "Si": 0.05, "Hf": 0.01, "Nd": 0.1, "Zr": 0.42}, "threshold_shift_V": -1.423, "largest_force_left_eV_per_angstrom": 0.438, "dopants": {"Nd": {"effective_coordination_number": 4.22, "oxygen_bond_angstrom": 2.31, "share_of_its_oxygens_on_Si": 0.5, "share_of_its_oxygens_on_Hf": 0.5}, "Zr": {"effective_coordination_number": 4.37, "oxygen_bond_angstrom": 2.021, "share_of_its_oxygens_on_Si": 0.37, "share_of_its_oxygens_on_Hf": 0.37}}, "Si_O_Si_bridges": 43, "oxygens_on_one_Si": 10, "O_O_bonds": 0}, "structure_from_the_learned_potentials": {"cell_angstrom": [10.5, 10.5, 29.0], "elements": "O O O Si O O Si Si O O O O O O Si O O Si Si O O O Si O O Si Si Si Si O O O Si Si O O O O O O O O O Si O Si O O O O O O Si Si Si O Si O Si O Si O O Si O Si Si O O O O O O O Hf O O O Hf O O O Hf O O O O Hf Hf Hf O Hf Hf Hf O Hf Hf O Hf O Hf Hf O O O Hf Hf O O O O O Hf O O O Hf O O O Hf Hf O Hf O Hf Hf O O O O O O O O O Hf O O O O O O O O Nd O O Zr Zr O Zr O O Zr O O O O Zr Zr O O O O O Nd", "tags": "00101011101100111000011000001111010101111000110011001100011111110000110021212221121112122211212111211121221221111212221222212111111222112222121211111111111111111111111", "positions_angstrom": [[1.993, 1.491, 8.712], [4.124, 2.274, 7.315], [3.504, 9.163, 9.868], [9.264, 4.665, 5.791], [8.675, 9.361, 10.125], [5.684, 2.677, 5.284], [4.841, 8.884, 8.988], [5.892, 4.465, 12.017], [7.808, 1.273, 9.772], [8.797, 4.752, 7.346], [3.21, 2.17, 12.644], [1.178, 5.715, 9.5], [2.145, 7.383, 7.776], [10.11, 0.345, 8.468], [8.716, 5.02, 13.326], [9.942, 9.282, 13.016], [3.136, 3.676, 9.605], [0.971, 0.713, 7.705], [4.201, 2.12, 5.71], [4.209, 0.537, 5.348], [8.827, 8.846, 5.801], [4.624, 4.297, 13.006], [8.611, 0.066, 9.044], [0.707, 1.694, 6.422], [6.186, 9.282, 5.78], [2.077, 8.446, 6.543], [9.853, 7.606, 6.111], [4.667, 9.713, 6.168], [3.053, 3.754, 12.99], [5.096, 7.268, 8.736], [6.346, 3.046, 11.274], [6.566, 4.845, 8.591], [0.854, 7.152, 8.74], [9.632, 3.613, 10.983], [7.365, 2.613, 7.415], [5.52, 5.561, 10.856], [4.688, 10.034, 7.757], [6.017, 9.327, 10.044], [2.738, 8.138, 12.14], [0.986, 8.232, 9.964], [2.164, 3.936, 14.349], [10.065, 7.369, 7.737], [2.804, 2.816, 5.137], [7.881, 3.848, 8.332], [7.121, 4.973, 12.943], [7.499, 1.823, 11.3], [1.689, 9.894, 7.147], [1.978, 3.761, 7.414], [0.631, 3.361, 10.473], [9.526, 4.937, 11.899], [3.549, 8.567, 5.867], [7.71, 10.076, 7.804], [3.32, 8.545, 13.642], [1.842, 4.449, 10.324], [2.926, 2.761, 8.282], [8.186, 3.61, 5.118], [1.425, 3.113, 6.028], [7.418, 7.075, 9.797], [7.375, 8.503, 10.57], [7.274, 8.254, 12.139], [6.128, 6.144, 9.457], [8.958, 2.365, 11.788], [6.788, 0.707, 12.163], [2.19, 8.912, 10.804], [9.304, 6.249, 5.374], [7.235, 2.443, 5.792], [7.643, 9.903, 6.193], [7.726, 0.898, 5.502], [8.688, 3.734, 9.681], [2.361, 4.715, 11.823], [0.268, 4.088, 5.458], [0.856, 7.983, 5.559], [8.324, 4.85, 23.829], [1.337, 6.611, 18.187], [1.78, 3.097, 23.453], [9.315, 6.528, 18.329], [8.322, 1.35, 23.825], [0.309, 10.098, 22.068], [9.695, 8.347, 22.355], [4.18, 1.41, 20.226], [9.786, 8.061, 16.362], [0.307, 3.099, 22.066], [5.368, 8.354, 18.582], [6.746, 6.722, 17.915], [1.426, 3.237, 18.234], [3.032, 10.105, 21.87], [4.149, 8.327, 20.212], [1.781, 10.098, 23.456], [1.781, 6.596, 23.449], [7.032, 6.597, 23.457], [7.773, 10.09, 14.741], [2.785, 3.15, 19.76], [4.447, 8.35, 22.352], [2.716, 10.094, 19.805], [3.075, 8.35, 23.822], [8.118, 10.122, 19.73], [7.946, 6.609, 19.787], [1.505, 9.982, 17.967], [7.028, 3.097, 23.454], [9.494, 10.184, 18.264], [8.035, 3.079, 19.734], [0.213, 4.836, 18.55], [0.632, 1.349, 23.882], [9.184, 3.843, 14.297], [3.075, 4.847, 23.82], [9.695, 1.348, 22.354], [0.188, 1.429, 18.395], [5.884, 8.352, 23.882], [5.557, 3.097, 22.064], [4.12, 10.174, 18.376], [6.647, 3.07, 18.181], [4.128, 3.058, 18.238], [5.409, 1.441, 18.501], [3.034, 6.599, 21.866], [6.732, 10.034, 17.946], [5.559, 6.6, 22.067], [4.442, 1.347, 22.354], [0.634, 4.851, 23.879], [6.881, 8.387, 19.953], [8.283, 10.098, 21.871], [7.03, 10.098, 23.454], [9.693, 4.848, 22.355], [8.325, 8.348, 23.827], [5.422, 4.75, 18.37], [0.634, 8.345, 23.88], [2.746, 6.602, 19.709], [0.153, 8.355, 18.4], [5.125, 1.06, 16.344], [1.619, 8.38, 19.939], [1.634, 1.322, 19.847], [6.881, 4.896, 19.866], [8.282, 6.598, 21.871], [0.309, 6.597, 22.06], [5.883, 4.848, 23.879], [7.008, 7.483, 15.279], [1.655, 4.905, 20.07], [4.446, 4.848, 22.35], [5.881, 1.347, 23.88], [3.028, 3.094, 21.867], [3.074, 1.35, 23.83], [4.175, 4.849, 20.131], [8.279, 3.102, 21.87], [9.433, 8.352, 20.137], [5.561, 10.099, 22.061], [0.787, 1.634, 16.387], [4.575, 0.59, 11.823], [4.868, 8.64, 16.511], [2.124, 9.517, 14.327], [8.337, 8.467, 13.777], [0.434, 3.295, 15.182], [6.898, 1.269, 19.907], [8.78, 6.474, 16.321], [3.731, 7.204, 14.413], [9.406, 4.823, 20.21], [0.831, 0.1, 13.091], [5.358, 4.94, 16.346], [4.552, 9.627, 13.609], [9.413, 1.349, 20.223], [1.819, 10.396, 11.331], [6.278, 10.006, 15.96], [5.168, 6.746, 15.764], [0.423, 1.803, 13.778], [9.41, 3.042, 18.279], [9.027, 6.432, 14.087], [10.233, 4.94, 16.457], [4.198, 6.638, 18.185], [2.811, 0.317, 16.277]]}, "structure_after_r2SCAN": {"cell_angstrom": [10.5, 10.5, 29.0], "elements": "O O O Si O O Si Si O O O O O O Si O O Si Si O O O Si O O Si Si Si Si O O O Si Si O O O O O O O O O Si O Si O O O O O O Si Si Si O Si O Si O Si O O Si O Si Si O O O O O O O Hf O O O Hf O O O Hf O O O O Hf Hf Hf O Hf Hf Hf O Hf Hf O Hf O Hf Hf O O O Hf Hf O O O O O Hf O O O Hf O O O Hf Hf O Hf O Hf Hf O O O O O O O O O Hf O O O O O O O O Nd O O Zr Zr O Zr O O Zr O O O O Zr Zr O O O O O Nd", "tags": "00101011101100111000011000001111010101111000110011001100011111110000110021212221121112122211212111211121221221111212221222212111111222112222121211111111111111111111111", "positions_angstrom": [[1.993, 1.491, 8.712], [4.124, 2.274, 7.315], [3.485, 9.209, 9.817], [9.264, 4.665, 5.791], [8.662, 9.323, 10.1], [5.684, 2.677, 5.284], [4.85, 8.912, 8.994], [5.828, 4.504, 11.864], [7.796, 1.243, 9.77], [8.797, 4.752, 7.346], [3.054, 2.079, 12.615], [1.182, 5.714, 9.507], [2.145, 7.383, 7.776], [10.11, 0.345, 8.468], [8.646, 5.352, 13.068], [9.861, 9.955, 13.007], [3.128, 3.674, 9.603], [0.971, 0.713, 7.705], [4.201, 2.12, 5.71], [4.209, 0.537, 5.348], [8.827, 8.846, 5.801], [4.642, 4.133, 12.897], [8.613, 0.045, 9.052], [0.707, 1.694, 6.422], [6.186, 9.282, 5.78], [2.077, 8.446, 6.543], [9.853, 7.606, 6.111], [4.667, 9.713, 6.168], [3.052, 3.682, 12.979], [5.148, 7.325, 8.674], [6.354, 3.169, 11.041], [6.622, 4.906, 8.614], [0.854, 7.152, 8.74], [9.628, 3.6, 10.962], [7.365, 2.613, 7.415], [5.295, 5.576, 10.743], [4.688, 10.034, 7.757], [5.986, 9.357, 10.088], [2.759, 8.43, 12.115], [0.979, 8.246, 9.948], [2.262, 3.93, 14.371], [10.065, 7.369, 7.737], [2.804, 2.816, 5.137], [7.881, 3.848, 8.332], [7.076, 5.161, 12.663], [7.415, 1.902, 11.229], [1.689, 9.894, 7.147], [1.978, 3.761, 7.414], [0.634, 3.322, 10.468], [9.545, 4.995, 11.752], [3.549, 8.567, 5.867], [7.71, 10.076, 7.804], [3.224, 8.783, 13.668], [1.829, 4.436, 10.334], [2.926, 2.761, 8.282], [8.186, 3.61, 5.118], [1.425, 3.113, 6.028], [7.341, 7.08, 10.013], [7.353, 8.561, 10.696], [7.295, 8.543, 12.272], [6.099, 6.189, 9.466], [8.854, 2.427, 11.775], [6.614, 0.892, 12.142], [2.138, 9.044, 10.739], [9.304, 6.249, 5.374], [7.235, 2.443, 5.792], [7.643, 9.903, 6.193], [7.726, 0.898, 5.502], [8.763, 3.66, 9.606], [2.351, 4.667, 11.837], [0.268, 4.088, 5.458], [0.856, 7.983, 5.559], [7.8, 5.14, 23.638], [0.748, 6.928, 18.087], [1.256, 3.388, 23.262], [8.724, 6.753, 17.872], [7.797, 1.641, 23.634], [-0.216, 10.389, 21.877], [9.17, 8.638, 22.163], [3.66, 1.644, 20.029], [9.566, 8.294, 15.749], [-0.218, 3.39, 21.875], [4.842, 8.614, 18.408], [6.047, 6.939, 17.866], [0.896, 3.432, 18.123], [2.507, 10.396, 21.679], [3.612, 8.659, 20.04], [1.256, 10.389, 23.264], [1.256, 6.887, 23.258], [6.507, 6.888, 23.266], [7.463, 10.291, 14.824], [2.275, 3.394, 19.597], [3.922, 8.64, 22.16], [2.212, 10.371, 19.625], [2.55, 8.641, 23.63], [7.568, 10.41, 19.519], [7.465, 6.872, 19.507], [0.964, 10.284, 17.812], [6.503, 3.388, 23.263], [8.949, 10.44, 18.043], [7.528, 3.372, 19.537], [-0.252, 5.09, 18.4], [0.107, 1.64, 23.69], [9.027, 4.426, 14.324], [2.55, 5.138, 23.628], [9.17, 1.639, 22.163], [-0.322, 1.691, 18.247], [5.359, 8.642, 23.69], [5.032, 3.388, 21.872], [3.569, 10.43, 18.119], [6.115, 3.352, 18.038], [3.588, 3.311, 18.074], [4.91, 1.721, 18.332], [2.509, 6.89, 21.674], [6.185, 10.416, 17.802], [5.035, 6.89, 21.876], [3.918, 1.638, 22.163], [0.109, 5.141, 23.688], [6.386, 8.672, 19.739], [7.758, 10.389, 21.679], [6.505, 10.389, 23.262], [9.168, 5.139, 22.163], [7.8, 8.639, 23.636], [4.882, 5.038, 18.269], [0.109, 8.636, 23.689], [2.207, 6.906, 19.557], [-0.339, 8.662, 18.243], [4.584, 1.4, 16.153], [1.064, 8.697, 19.78], [1.101, 1.571, 19.711], [6.387, 5.164, 19.717], [7.757, 6.889, 21.68], [-0.215, 6.888, 21.868], [5.358, 5.139, 23.687], [7.007, 7.205, 15.164], [1.149, 5.168, 19.881], [3.921, 5.138, 22.158], [5.356, 1.638, 23.689], [2.503, 3.384, 21.675], [2.549, 1.64, 23.638], [3.645, 5.123, 19.977], [7.754, 3.392, 21.678], [8.916, 8.569, 19.891], [5.036, 10.39, 21.87], [0.427, 1.895, 16.161], [4.499, 0.502, 11.761], [4.677, 8.816, 16.315], [2.045, 9.858, 14.211], [8.472, 8.886, 13.903], [0.36, 3.575, 15.043], [6.39, 1.571, 19.763], [8.868, 6.494, 15.796], [3.583, 7.401, 14.356], [8.893, 5.17, 19.989], [0.891, 0.62, 12.884], [4.836, 5.123, 16.26], [4.516, 9.826, 13.685], [8.911, 1.639, 19.993], [1.726, 10.55, 11.121], [5.774, 10.379, 15.754], [5.105, 6.875, 15.65], [0.34, 2.349, 13.433], [8.895, 3.348, 18.052], [9.062, 6.819, 13.599], [10.344, 5.161, 16.303], [3.58, 6.955, 18.062], [2.368, 0.606, 16.178]]}, "notes_on_the_results": {"known_limit": "Where our DFT code holds a lanthanide's 4f shell in the core, it uses pslibrary's PAW files with an added f projector. That projector was set by agreement with VASP, so a repeat in VASP isn't wholly independent. "}, "run_times": ["melt and quench of 2 cells with the learned potential PET-MAD, 64 runs (167 atoms): 2,151 to 5,577 s each on 4 vCPUs (AMD EPYC, Intel Xeon).", "r²SCAN relaxation in our DFT code, 128 runs (167 atoms): 138 to 775 s each on 16 vCPUs (AMD EPYC, Intel Xeon).", "HSE06 single point in our DFT code, 4 runs (167 atoms): 468 to 963 s each on 16 vCPUs (AMD EPYC, Intel Xeon)."]}